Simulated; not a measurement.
{"formula": "Ba2SnGe", "space_group": "P2_1/m", "property": "plasma frequency and Fermi velocity", "method": {"name": "r²SCAN", "program": "The DFT code and BoltzTraP2 26.3.1", "known_error": "In our tests on 28 metals, its plasma frequencies missed the measured ones by 13% in the median and were mostly too high, most of all in the magnets Fe and FeSn, at 1.7 and 2.6 times the measured."}, "notes": ["BoltzTraP2 interpolated the bands from 1491 irreducible k-points. The sums over the Fermi surface are at 300 K, without spin–orbit coupling. The plasma frequency is Drude's, unscreened. All electrons are taken to have one mean free path λ, which isn't calculated. Correlations that make electrons heavier are left out."], "structure": {"cell": {"a": 6.718, "b": 4.509, "c": 9.999, "beta": 105.08}, "sites": [["Ba", "2e", 0.1953, 0.25, 0.427], ["Ba", "2e", 0.7124, 0.25, 0.937], ["Sn", "2e", 0.6455, 0.25, 0.2833], ["Ge", "2e", 0.1485, 0.25, 0.7858]], "relaxed_in": "r²SCAN", "starting_structure": "a calculated one from the Alexandria database"}, "values": {"plasma_frequency_eV": 1.74, "rms_fermi_velocity_1e5_m_per_s": 4.15, "resistivity_times_mean_free_path_1e-16_ohm_m2": 76.0, "lowest_plasma_frequency_eV": 0.78, "highest_plasma_frequency_eV": 2.36, "resistivity_times_mean_free_path_along_best_axis_1e-16_ohm_m2": 45.2, "resistivity_times_mean_free_path_along_worst_axis_1e-16_ohm_m2": 245}, "ground_state": {"method": "r²SCAN", "program": "dft", "energy_above_hull_meV_per_atom": 14, "magnetic_order": "none"}, "notes_on_the_results": {"notes": ["The plasma frequency is 2.36 eV along b, 1.72 along [101] and 0.78 at 22° from [10−1], with a root mean square of 1.74. On their own k-mesh, these sums have 0.25 states per eV and atom at the Fermi level.", "The resistivity times λ is 45.2 × 10⁻¹⁶ Ω m² along b, 75.2 along [101] and 245 at 22° from [10−1], with a harmonic mean of 76.0."]}, "run_times": {"this_property": ["r²SCAN single point with band energies, 7 runs (8 atoms, 144 k-points): from 12 s (bands at 75 k-points) to 41 s (bands at 1,491 k-points) on 16 vCPUs (AMD EPYC), summing to 2.2 min.", "BoltzTraP2, band interpolation and Boltzmann transport, 4 runs (8 atoms, 5 bands): from 3 s (75 irreducible k-points) to 9 s (1,491 irreducible k-points) on 4 vCPUs (AMD EPYC), summing to 18 s.", "Together these used 37 vCPU-minutes."]}}